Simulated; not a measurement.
{"material": "amorphous SiO₂/largely crystalline HfO₂ with an oxide layer of 50% Ga and 50% Ta", "family": "dipole layers between amorphous silica and largely crystalline hafnia", "design": {"dopant": "Ta", "codopant": "Ga", "share": 50}, "added_cations_1e14_per_cm2": {"Ga": 3.63, "Ta": 3.63}, "method": "Learned potentials made this structure. NEP89 quenched the two films, and PET-MAD relaxed them, and then, with every mass set to 25 u, melted the middle of the stack at 5000 K, held it at 3200 K for 4.5 ps, cooled it to 1400 K in 9 ps and then to 100 K, and relaxed it. r²SCAN at 500 eV (PAW, Γ point, dipole correction) then relaxed it for up to 12 steps, towards 0.12 eV/Å. Atoms tagged 0 stayed where the potentials put them, and those tagged 2 moved as one body. The undoped stacks' and crystalline oxides' values were calculated beforehand in the DFT code, with the same PAW files. A threshold shift is the vacuum step of a blank, which is the same stack with a layer of HfO₂, less this stack's.", "check_against_measurements": "This method missed its check: for six elements, differences between mean shifts were 0.32 V off, where 0.25 was allowed and predicting no change gives 0.44. That supports a large change's direction, and not its size. The other quantities are unchecked. No measured shift was compared for Ga.", "limits": "There is no silicon channel, gate metal or fixed charge, and the layer was put at the interface by hand. The potentials have no explicit long-range electrostatics. PET-MAD's energies favour large dipoles more than r²SCAN's do, so it probably exaggerates differences between layers. The slab's free faces can set its gap. The melt's height is fixed by an assumed volume for each oxide, which the added thickness mostly repeats.", "note": "This is one small glass. Its step scatters from glass to glass by 0.6 to 1.2 V, depending on the layer, so only the mean of many is a prediction. A state's shares are as the DFT code divides it among the atoms, and another division would give other shares.", "zero_of_the_shifts": "The blank only adds HfO₂ to HfO₂, which should shift nothing, yet its vacuum step lies 0.26 ± 0.05 V from that of the stack with no layer, for an unknown cause. So the zero of these shifts is unsure by about that much, and those from the blank were mostly more negative than the measured ones.", "threshold_shift_of_all_cells_V": {"mean": 0.022, "standard_error": 0.058, "cells": 127, "mean_from_the_stack_with_no_layer": 0.29}, "r2SCAN": {"vacuum_step_hafnia_less_silica_eV": -1.775, "slab_gap_eV": 3.969, "highest_filled_state_shares": {"O": 0.97, "Si": 0.0, "Hf": 0.02, "Ta": 0.01, "Ga": 0.0}, "lowest_empty_state_shares": {"O": 0.42, "Si": 0.0, "Hf": 0.49, "Ta": 0.01, "Ga": 0.09}, "threshold_shift_V": 0.72, "largest_force_left_eV_per_angstrom": 0.084, "dopants": {"Ga": {"effective_coordination_number": 3.98, "oxygen_bond_angstrom": 1.866, "share_of_its_oxygens_on_Si": 0.13, "share_of_its_oxygens_on_Hf": 0.67}, "Ta": {"effective_coordination_number": 4.62, "oxygen_bond_angstrom": 1.913, "share_of_its_oxygens_on_Si": 0.12, "share_of_its_oxygens_on_Hf": 0.56}}, "Si_O_Si_bridges": 46, "oxygens_on_one_Si": 4, "O_O_bonds": 0}, "structure_from_the_learned_potentials": {"cell_angstrom": [10.5, 10.5, 29.0], "elements": "O Si O O O Si Si Si Si O O Si O O Si O O Si O O O Si O O O O O Si Si Si O O O O O Si O Si O Si O O O Si Si O O O Si Si O O Si O Si O O O O O O Si O O Si O O O O O O Si Hf O O Hf O Hf O Hf O O Hf O Hf O O O O O Hf Hf Hf O O Hf O O O Hf O Hf O Hf O O O O Hf Hf Hf Hf O Hf O O O Hf O O O O O Hf O Hf O O O O Hf O O O O Hf O O O O O Hf O O O Ta O O O O Ta O O O O O Ga O O Ga O Ta Ta O Ga O O Ga", "tags": "000101101000011110101101111000110100010111000001100111101000011001010111222211211122221111112221221122221111221112222112212122111112211121222211111111111111111111111111", "positions_angstrom": [[9.705, 2.914, 5.17], [5.353, 4.503, 6.58], [2.316, 9.972, 5.694], [6.05, 3.725, 10.472], [0.91, 6.389, 7.51], [8.204, 5.945, 12.093], [6.628, 9.576, 10.762], [0.956, 6.766, 5.911], [2.534, 7.196, 11.43], [6.154, 0.969, 7.776], [7.594, 1.298, 5.608], [10.492, 2.656, 8.32], [0.578, 3.699, 7.224], [7.495, 8.821, 9.64], [4.788, 2.721, 10.805], [1.872, 7.345, 9.943], [1.666, 10.23, 10.467], [9.18, 1.547, 5.946], [5.341, 10.106, 9.975], [6.654, 5.392, 6.201], [2.119, 5.738, 11.977], [1.299, 9.847, 12.032], [1.204, 1.643, 8.698], [10.165, 9.931, 12.159], [5.088, 7.358, 13.92], [7.628, 0.232, 11.387], [8.8, 4.458, 11.788], [7.882, 5.614, 7.207], [3.874, 9.891, 6.231], [2.011, 6.292, 8.696], [1.903, 8.376, 12.331], [6.271, 6.341, 9.659], [5.508, 2.968, 6.064], [6.256, 8.605, 11.966], [10.183, 0.298, 5.597], [0.75, 9.684, 6.16], [4.953, 0.424, 5.528], [7.633, 7.238, 9.468], [9.308, 1.839, 7.545], [2.152, 4.408, 11.054], [9.748, 0.191, 9.718], [3.507, 3.58, 11.271], [0.666, 5.363, 5.088], [6.073, 1.426, 6.21], [3.725, 6.947, 6.393], [9.153, 5.271, 6.362], [5.13, 4.514, 8.202], [2.047, 4.845, 9.461], [9.833, 3.387, 11.203], [10.303, 4.247, 5.903], [4.221, 5.457, 5.936], [9.827, 3.372, 9.587], [0.784, 0.121, 9.139], [4.117, 8.677, 17.996], [6.29, 4.757, 9.275], [3.804, 10.355, 7.795], [9.411, 1.928, 11.757], [2.442, 7.147, 5.457], [4.506, 8.368, 6.156], [0.769, 9.697, 7.793], [0.193, 8.203, 5.694], [5.499, 7.228, 12.377], [5.303, 1.752, 11.968], [7.91, 7.113, 7.857], [4.909, 0.551, 8.745], [4.158, 7.186, 11.458], [7.689, 4.542, 8.428], [4.356, 1.89, 9.475], [3.37, 6.848, 7.99], [1.908, 0.288, 13.217], [8.602, 6.742, 10.683], [9.256, 0.413, 11.24], [0.867, 6.488, 23.474], [0.859, 2.486, 21.906], [0.867, 5.011, 22.09], [4.365, 1.234, 23.486], [7.851, 3.722, 18.003], [2.482, 10.102, 18.11], [2.617, 5.338, 23.906], [0.628, 2.516, 19.744], [1.116, 0.687, 19.035], [4.384, 5.89, 18.517], [6.114, 3.898, 22.38], [6.117, 0.086, 23.912], [0.863, 1.231, 23.485], [7.863, 10.265, 22.091], [5.794, 0.998, 16.846], [2.668, 3.312, 20.048], [2.563, 8.818, 20.1], [6.039, 3.644, 16.025], [6.234, 5.149, 17.69], [4.65, 2.284, 19.867], [7.865, 6.487, 23.476], [4.362, 7.735, 21.898], [0.865, 10.266, 22.084], [9.956, 5.294, 17.365], [2.614, 2.528, 23.86], [7.86, 2.488, 21.9], [9.33, 1.354, 19.357], [5.811, 10.113, 18.387], [6.118, 7.777, 23.854], [7.864, 1.236, 23.484], [4.366, 10.262, 22.097], [2.615, 3.896, 22.384], [9.57, 3.696, 20.343], [6.134, 3.689, 20.335], [6.433, 1.202, 19.591], [4.712, 3.372, 18.236], [6.115, 9.149, 22.382], [9.614, 9.152, 22.37], [7.858, 2.69, 19.734], [2.723, 4.726, 18.38], [9.782, 3.908, 15.966], [4.366, 6.482, 23.481], [2.609, 7.78, 23.851], [9.607, 2.532, 23.862], [7.861, 7.737, 21.891], [0.885, 7.402, 19.715], [4.047, 0.519, 19.125], [9.616, 5.342, 23.904], [4.364, 5.011, 22.091], [1.364, 6.28, 17.876], [9.615, 7.783, 23.841], [4.175, 7.479, 19.737], [4.362, 2.484, 21.901], [2.614, 9.148, 22.376], [2.515, 6.227, 20.1], [3.038, 1.126, 16.786], [2.898, 7.28, 15.831], [5.972, 8.792, 20.133], [7.952, 7.801, 19.714], [9.616, 0.088, 23.902], [6.115, 5.336, 23.904], [0.695, 8.785, 18.136], [8.012, 9.425, 18.407], [8.075, 3.018, 15.86], [2.61, 0.086, 23.905], [8.496, 1.094, 16.252], [7.864, 5.015, 22.088], [0.867, 7.737, 21.887], [6.112, 2.528, 23.855], [9.613, 3.9, 22.385], [6.764, 6.391, 19.16], [9.764, 8.915, 20.303], [8.501, 8.79, 15.276], [2.858, 0.327, 14.899], [9.552, 6.558, 19.168], [7.676, 2.814, 13.95], [10.38, 6.756, 15.926], [8.812, 6.531, 13.436], [4.44, 2.62, 16.307], [3.118, 3.948, 16.505], [5.519, 6.311, 16.277], [4.159, 9.624, 14.804], [6.561, 6.0, 12.242], [8.042, 5.882, 16.588], [6.695, 1.671, 13.047], [0.892, 3.563, 11.585], [6.718, 0.154, 14.054], [8.688, 6.97, 15.181], [3.94, 1.921, 14.593], [7.372, 10.182, 15.684], [4.652, 7.802, 15.701], [1.746, 9.674, 16.082], [1.263, 7.792, 16.479], [0.766, 3.85, 18.298], [6.11, 8.975, 16.56], [9.8, 10.14, 18.867]]}, "structure_after_r2SCAN": {"cell_angstrom": [10.5, 10.5, 29.0], "elements": "O Si O O O Si Si Si Si O O Si O O Si O O Si O O O Si O O O O O Si Si Si O O O O O Si O Si O Si O O O Si Si O O O Si Si O O Si O Si O O O O O O Si O O Si O O O O O O Si Hf O O Hf O Hf O Hf O O Hf O Hf O O O O O Hf Hf Hf O O Hf O O O Hf O Hf O Hf O O O O Hf Hf Hf Hf O Hf O O O Hf O O O O O Hf O Hf O O O O Hf O O O O Hf O O O O O Hf O O O Ta O O O O Ta O O O O O Ga O O Ga O Ta Ta O Ga O O Ga", "tags": "000101101000011110101101111000110100010111000001100111101000011001010111222211211122221111112221221122221111221112222112212122111112211121222211111111111111111111111111", "positions_angstrom": [[9.705, 2.914, 5.17], [5.353, 4.503, 6.58], [2.316, 9.972, 5.694], [6.056, 3.711, 10.456], [0.91, 6.389, 7.51], [8.209, 5.934, 12.057], [6.621, 9.564, 10.749], [0.956, 6.766, 5.911], [2.523, 7.189, 11.416], [6.154, 0.969, 7.776], [7.594, 1.298, 5.608], [10.492, 2.656, 8.32], [0.578, 3.699, 7.224], [7.496, 8.827, 9.627], [4.78, 2.724, 10.778], [1.858, 7.348, 9.934], [1.649, 10.22, 10.454], [9.18, 1.547, 5.946], [5.335, 10.104, 9.974], [6.654, 5.392, 6.201], [2.107, 5.735, 11.972], [1.262, 9.82, 12.005], [1.204, 1.643, 8.698], [10.127, 9.884, 12.116], [5.106, 7.292, 13.885], [7.615, 0.23, 11.375], [8.815, 4.452, 11.768], [7.882, 5.614, 7.207], [3.874, 9.891, 6.231], [2.011, 6.292, 8.696], [1.876, 8.359, 12.319], [6.269, 6.344, 9.649], [5.508, 2.968, 6.064], [6.26, 8.575, 11.941], [10.183, 0.298, 5.597], [0.75, 9.684, 6.16], [4.953, 0.424, 5.528], [7.63, 7.242, 9.458], [9.308, 1.839, 7.545], [2.152, 4.408, 11.048], [9.732, 0.196, 9.69], [3.521, 3.605, 11.256], [0.666, 5.363, 5.088], [6.073, 1.426, 6.21], [3.725, 6.947, 6.393], [9.153, 5.271, 6.362], [5.13, 4.514, 8.202], [2.039, 4.848, 9.459], [9.846, 3.375, 11.195], [10.303, 4.247, 5.903], [4.221, 5.457, 5.936], [9.827, 3.376, 9.58], [0.774, 0.123, 9.13], [4.058, 8.529, 17.907], [6.292, 4.757, 9.272], [3.804, 10.355, 7.795], [9.424, 1.911, 11.734], [2.442, 7.147, 5.457], [4.506, 8.368, 6.156], [0.769, 9.697, 7.793], [0.193, 8.203, 5.694], [5.499, 7.197, 12.337], [5.277, 1.737, 11.928], [7.91, 7.113, 7.857], [4.909, 0.551, 8.745], [4.148, 7.177, 11.433], [7.689, 4.542, 8.428], [4.341, 1.893, 9.452], [3.37, 6.848, 7.99], [1.846, 0.274, 13.18], [8.61, 6.738, 10.656], [9.246, 0.404, 11.214], [0.829, 6.324, 23.386], [0.82, 2.322, 21.818], [0.828, 4.847, 22.002], [4.327, 1.07, 23.398], [7.805, 3.579, 17.907], [2.454, 10.001, 18.041], [2.578, 5.173, 23.818], [0.602, 2.402, 19.658], [1.114, 0.583, 18.982], [4.378, 5.738, 18.487], [6.076, 3.733, 22.292], [6.079, -0.078, 23.824], [0.825, 1.067, 23.398], [7.825, 10.1, 22.004], [5.808, 0.852, 16.77], [2.636, 3.186, 19.981], [2.523, 8.682, 20.023], [6.012, 3.528, 15.938], [6.207, 5.024, 17.613], [4.613, 2.139, 19.784], [7.827, 6.323, 23.389], [4.323, 7.57, 21.81], [0.827, 10.102, 21.996], [9.949, 5.213, 17.276], [2.575, 2.364, 23.772], [7.822, 2.323, 21.812], [9.31, 1.225, 19.226], [5.782, 9.975, 18.323], [6.079, 7.613, 23.766], [7.826, 1.071, 23.396], [4.328, 10.098, 22.009], [2.577, 3.731, 22.296], [9.524, 3.545, 20.256], [6.097, 3.542, 20.24], [6.399, 1.062, 19.51], [4.646, 3.217, 18.156], [6.076, 8.985, 22.294], [9.576, 8.988, 22.282], [7.824, 2.546, 19.634], [2.694, 4.615, 18.315], [9.806, 3.825, 15.894], [4.327, 6.318, 23.393], [2.57, 7.616, 23.763], [9.569, 2.367, 23.774], [7.822, 7.573, 21.803], [0.856, 7.279, 19.631], [4.026, 0.367, 19.057], [9.578, 5.178, 23.816], [4.326, 4.847, 22.003], [1.352, 6.187, 17.785], [9.577, 7.618, 23.753], [4.138, 7.347, 19.657], [4.323, 2.319, 21.813], [2.575, 8.984, 22.288], [2.474, 6.092, 20.015], [3.042, 1.037, 16.725], [2.847, 7.209, 15.734], [5.935, 8.641, 20.051], [7.925, 7.675, 19.626], [9.578, -0.077, 23.814], [6.077, 5.171, 23.817], [0.652, 8.689, 18.064], [7.971, 9.309, 18.327], [8.083, 2.971, 15.754], [2.572, -0.079, 23.817], [8.473, 1.045, 16.12], [7.826, 4.85, 22.001], [0.829, 7.572, 21.8], [6.074, 2.364, 23.767], [9.575, 3.735, 22.297], [6.771, 6.261, 19.063], [9.733, 8.792, 20.215], [8.378, 8.737, 15.231], [2.817, 0.254, 14.843], [9.531, 6.432, 19.098], [7.685, 2.773, 13.85], [10.306, 6.729, 15.894], [8.812, 6.533, 13.394], [4.396, 2.558, 16.215], [3.102, 3.897, 16.407], [5.442, 6.193, 16.238], [4.087, 9.524, 14.729], [6.566, 5.973, 12.197], [8.002, 5.748, 16.492], [6.704, 1.626, 12.954], [0.904, 3.542, 11.574], [6.641, 0.13, 13.989], [8.62, 6.931, 15.139], [3.931, 1.821, 14.521], [7.278, 10.17, 15.623], [4.616, 7.71, 15.653], [1.688, 9.613, 16.027], [1.226, 7.734, 16.381], [0.747, 3.759, 18.232], [6.054, 8.865, 16.497], [9.767, 10.007, 18.763]]}, "run_times": ["melt and quench of 2 cells with the learned potential PET-MAD, 64 runs (168 atoms): 1,980 to 5,431 s each on 4 vCPUs (AMD EPYC, Intel Xeon).", "r²SCAN relaxation, 128 runs (168 atoms): 87 to 1,129 s each on 16 vCPUs (AMD EPYC, Intel Xeon).", "HSE06 single point, 4 runs (168 atoms): 411 to 964 s each on 16 vCPUs (AMD EPYC, Intel Xeon)."]}